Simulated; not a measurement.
{"formula": "Pd3AgZn", "space_group": "C2/m", "property": "orbital make-up of the electronic states", "method": {"name": "r²SCAN, with Löwdin's projections of the states", "program": "our DFT code", "known_error": "In our tests on 61 crystals, our DFT code and VASP agreed within 0.05 eV on a centre and 1 point on a share nine times in ten, but another choice of orbitals often changes a share by 10 to 60% of itself, and typically moves a centre by 0.1 eV, or by 0.3 for an early metal's d and 0.7 for a metal's p."}, "notes": ["Our DFT code projects the states on free atoms' orbitals, made orthogonal by Löwdin's method, and our own script averages over energy, so counts and shares are approximate.", "A shell's centre is the mean energy of the middle 80% of its filled states, over all its element's atoms, and its marks are the means around their 10% and 90% points. Its count includes its share of the bonds, so a formally empty shell has one too.", "In our tests against measurement (in arXiv:1505.05245 and arXiv:2007.11150), r²SCAN put the d states of Zn and Cd 1.6 to 3.2 eV too high.", "Energies are from the Fermi level, and states are counted down to −12 eV, or −17 for Zn 3d. A shell may have gaps between its marks, so its centre is a mean and needn't be a level. Weight in a distant band can pull a mark far out, and the centre too.", "Densities of states are of both spins, and are converged to about 5%, except beside narrow peaks and in dips. Those at the Fermi level are averaged over about 0.1 eV, so beside a steep edge they take in its tail."], "caution": "Some of these results are doubtful; see the notes after them.", "structure": {"cell": {"a": 14.809, "b": 2.89, "c": 7.236, "beta": 104.23}, "sites": [["Pd", "4i", -0.001, 0, 0.2879], ["Pd", "4i", 0.1935, 0, 0.3569], ["Pd", "4i", 0.2005, 0, 0.8397], ["Ag", "4i", 0.404, 0, 0.9554], ["Zn", "4i", 0.3914, 0, 0.4428]], "relaxed_in": "r²SCAN", "starting_structure": "a calculated one from the Alexandria database"}, "values": {"filled_shells": {"Pd 4d": {"electrons_per_atom": 9.5, "centre_eV": -2.42, "lower_mark_eV": -4.6, "upper_mark_eV": -0.8}, "Ag 4d": {"electrons_per_atom": 9.8, "centre_eV": -4.35, "lower_mark_eV": -5.4, "upper_mark_eV": -2.3}, "Zn 3d": {"electrons_per_atom": 10.0, "centre_eV": -7.07, "lower_mark_eV": -7.3, "upper_mark_eV": -6.3}}, "states_at_the_fermi_level_per_eV_per_atom": 0.32, "mean_states_per_eV_per_atom_in_ranges_from_the_fermi_level": {"−1.5 to 0 eV": 1.15, "−0.3 to 0 eV": 0.36, "0 to 0.3 eV": 0.32, "0 to 1.5 eV": 0.28}, "shares_at_the_fermi_level_percent": {"Pd 4d": 54, "Ag 4d": 3, "the rest": 42}, "states_at_the_fermi_level_per_eV_per_atom_of_its_element": {"Pd 4d": 0.29, "Ag 4d": 0.056, "Zn 3d": 0.006}}, "ground_state": {"method": "r²SCAN", "program": "our DFT code", "energy_above_hull_meV_per_atom": 16, "magnetic_order": "none"}, "notes_on_the_results": {"notes": ["Within 1.5 eV of the Fermi level the density of states, per eV and atom and averaged over about 0.1 eV, is highest (1.83) at the lower end of that range. Within 1.5 eV of the Fermi level it is lowest (0.25) at +1.15 eV.", "The rest of the states lies in shells that aren't named, such as most elements' outer s, or in no orbital, as between the atoms. At the Fermi level it is so large that the named shells are a poor description. Most metals' empty p shells aren't projected on, so their neighbours' counts and shares take in part of that weight."]}, "run_times": {"this_property": ["Our DFT code, r²SCAN single point with density of states (10 atoms, 720 k-points, 5,290-point k-mesh for the density of states): 75 s on 16 vCPUs (AMD EPYC)."]}}